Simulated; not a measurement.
{"material": "amorphous Mg₀.₅Zn₀.₅O₀.₇₃N₀.₁₈ on 4H-SiC", "family": "amorphous insulators on GaN and silicon carbide", "design": {"channel": "4H-SiC", "host": "Mg", "guest": "Zn", "share": 0.5, "nitrogen": 0.2}, "what": "one cell of amorphous Mg₀.₅Zn₀.₅O₀.₇₃N₀.₁₈", "formula": "Mg37Zn37N14O53", "method": "Quenched from the melt with the learned potential PET-MAD, which also gave the vibrations, and relaxed with its cell in r²SCAN (our DFT code). The gap with vibrations is from one snapshot, so its difference from the gap at rest is noisy. A gap is at Γ. It passes over one filled level for every 20 anions, and up to as many empty ones that are spread over fewer than ten atoms. The optical permittivity is from r²SCAN in VASP.", "check_against_measurements": {"summary": "Barriers for holes were compared with 18 photoemission values from three groups, mostly of simple oxides on GaN. A change of insulator within one group's values was 0.63 eV off, against 1.03 eV for predicting no change, but among the metal oxides alone it was hardly better than predicting no change. Barriers for electrons failed the same check (1.6 eV off, no better than no change), and oxynitrides, the interface's own dipole and the other properties are unchecked.", "properties": {"barrier for holes": {"bar": "missed, with an error in a change of 0.63 eV, where 0.5 was allowed and predicting no change gives 1.03", "least_change_taken_as_resolved": "0.65 eV"}}, "failed": {"barrier for electrons": "an error in a change of 1.63 eV, against a bar of 0.50 and 1.60 for predicting no change"}}, "known_limit": "Against 12 measured cases on GaN and SiC, ten of this method's conduction edges were within about 0.8 eV, as often high as low. MgO's was about 3 eV too low, and that of an oxide of Al and Ti 1.5 eV too high. So a change in the barrier for electrons between insulators was no better than predicting none.", "caveats": ["By our own rule, a cell is partly crystallised if its cations' strongest Bragg peak is over half a perfect crystal's. Glassy ones have 0.15 to 0.4 of it, and some lie between.", "The hybrid's gaps of these glasses can miss those of real films by about 2 eV either way. Silica's is 9.9 eV against a measured 8.9 (Afanas'ev and Stesmans, 2000), and MgO's barriers on GaN are 2.3 eV for holes and 0.1 for electrons, against a measured 1.2 and 2.8 (Supardan and colleagues, 2019)."], "quench_ps": 15.0, "partly_crystallised": false, "density_g_cm3": 3.903, "optical_permittivity_zz": 3.869, "gap_ev": {"r2scan": 1.429, "hse06": 2.34, "dielectric_dependent_pbe0": 3.125, "dielectric_dependent_pbe0_with_vibrations": 3.056}, "cations": {"Mg": {"anions_around": 4.27, "median_bond_angstrom": 2.019}, "Zn": {"anions_around": 3.405, "median_bond_angstrom": 1.964}}, "largest_force_left_ev_angstrom": 0.04, "structure_from_learned_potential": {"lattice_angstrom": [[12.314, 0.0, 0.0], [0.0, 12.314, 0.0], [0.0, 0.0, 12.314]], "sites_fractional": [["N", 0.3591, 0.3298, 0.936], ["O", 0.2315, 0.3763, 0.3775], ["Zn", 0.3859, 0.3604, 0.7852], ["Mg", 0.8681, 0.492, 0.6452], ["O", 0.5617, 0.8251, 0.3467], ["Zn", 0.1595, 0.0527, 0.7644], ["N", 0.9911, 0.3782, 0.7059], ["O", 0.1373, 0.7676, 0.5362], ["O", 0.3335, 0.3643, 0.1662], ["O", 0.7592, 0.0079, 0.762], ["Zn", 0.6593, 0.7911, 0.4668], ["O", 0.5416, 0.4441, 0.4965], ["O", 0.1911, 0.9364, 0.1138], ["Mg", 0.6597, 0.9328, 0.2831], ["Mg", 0.4423, 0.4888, 0.2047], ["Mg", 0.7301, 0.5534, 0.2337], ["Zn", 0.5155, 0.896, 0.0822], ["O", 0.7075, 0.4872, 0.7015], ["Mg", 0.328, 0.4255, 0.4929], ["N", 0.0869, 0.4499, 0.1517], ["Mg", 0.1974, 0.9024, 0.9506], ["Zn", 0.7998, 0.1213, 0.8846], ["O", 0.8304, 0.8107, 0.8972], ["Mg", 0.1288, 0.6112, 0.5183], ["N", 0.8116, 0.4025, 0.4991], ["Zn", 0.0772, 0.5898, 0.0872], ["Zn", 0.9353, 0.1302, 0.2519], ["O", 0.0171, 0.8467, 0.3156], ["Mg", 0.0756, 0.9012, 0.5991], ["N", 0.5731, 0.2457, 0.0938], ["Zn", 0.586, 0.558, 0.7697], ["Mg", 0.3397, 0.6879, 0.0547], ["O", 0.2231, 0.5818, 0.0132], ["N", 0.8051, 0.4094, 0.1789], ["Zn", 0.2104, 0.6477, 0.8739], ["O", 0.5527, 0.1037, 0.8705], ["Mg", 0.7017, 0.3723, 0.8057], ["O", 0.3607, 0.3362, 0.6188], ["O", 0.5836, 0.0084, 0.165], ["Mg", 0.8085, 0.9906, 0.1292], ["O", 0.2095, 0.9185, 0.6864], ["Mg", 0.7299, 0.1072, 0.413], ["Mg", 0.2664, 0.1861, 0.9161], ["O", 0.0292, 0.1233, 0.7032], ["Zn", 0.5846, 0.3532, 0.3738], ["O", 0.933, 0.8846, 0.6587], ["Zn", 0.2299, 0.0715, 0.4263], ["Zn", 0.9581, 0.797, 0.9777], ["O", 0.3767, 0.1049, 0.0529], ["Mg", 0.0073, 0.6902, 0.2823], ["Mg", 0.3327, 0.577, 0.6745], ["Zn", 0.8342, 0.7191, 0.1411], ["Zn", 0.8002, 0.9869, 0.6071], ["Mg", 0.5988, 0.0976, 0.0308], ["Mg", 0.6825, 0.5287, 0.5484], ["O", 0.5535, 0.3099, 0.7831], ["Mg", 0.4448, 0.7672, 0.8524], ["O", 0.5857, 0.6619, 0.5179], ["Zn", 0.2848, 0.8785, 0.218], ["Zn", 0.2204, 0.7593, 0.6789], ["Mg", 0.5828, 0.5695, 0.0014], ["O", 0.9657, 0.0296, 0.1341], ["Mg", 0.2369, 0.0908, 0.133], ["O", 0.0895, 0.2466, 0.5204], ["O", 0.4409, 0.5628, 0.0644], ["Zn", 0.8675, 0.8937, 0.348], ["O", 0.4777, 0.8923, 0.5731], ["O", 0.0952, 0.0049, 0.4783], ["N", 0.1762, 0.6091, 0.7325], ["Zn", 0.7753, 0.4859, 0.0425], ["Zn", 0.415, 0.2546, 0.0811], ["Zn", 0.15, 0.8647, 0.4026], ["Mg", 0.1839, 0.334, 0.0926], ["Mg", 0.5628, 0.1495, 0.2551], ["O", 0.0091, 0.518, 0.524], ["N", 0.779, 0.884, 0.4817], ["Zn", 0.497, 0.1524, 0.4801], ["Mg", 0.9305, 0.2404, 0.7758], ["O", 0.4658, 0.2481, 0.3484], ["Zn", 0.6479, 0.9611, 0.8636], ["O", 0.6578, 0.4377, 0.9421], ["Zn", 0.1558, 0.4829, 0.2882], ["Mg", 0.4218, 0.0203, 0.9156], ["Zn", 0.1126, 0.2572, 0.362], ["Mg", 0.4602, 0.9346, 0.4214], ["O", 0.8354, 0.1288, 0.5336], ["O", 0.3804, 0.7254, 0.7101], ["O", 0.2943, 0.7732, 0.9255], ["N", 0.9669, 0.2673, 0.3099], ["Zn", 0.3201, 0.1869, 0.6235], ["Mg", 0.6941, 0.7491, 0.9441], ["Mg", 0.9823, 0.3641, 0.5209], ["Zn", 0.9581, 0.3777, 0.189], ["O", 0.6017, 0.2172, 0.5832], ["O", 0.2663, 0.026, 0.8803], ["O", 0.238, 0.2054, 0.7543], ["Zn", 0.8818, 0.5558, 0.4389], ["Mg", 0.5233, 0.3614, 0.6298], ["Zn", 0.5152, 0.5725, 0.4056], ["O", 0.8607, 0.6242, 0.3031], ["Mg", 0.6188, 0.168, 0.7397], ["O", 0.7702, 0.2405, 0.7556], ["Mg", 0.0259, 0.0924, 0.9991], ["N", 0.5321, 0.8827, 0.9301], ["O", 0.5878, 0.492, 0.2797], ["Zn", 0.3337, 0.4675, 0.9957], ["Zn", 0.6908, 0.3146, 0.1528], ["O", 0.1385, 0.6259, 0.3485], ["O", 0.4049, 0.8019, 0.1397], ["O", 0.1556, 0.1887, 0.0361], ["N", 0.7207, 0.6329, 0.0736], ["O", 0.7392, 0.0358, 0.9957], ["Zn", 0.5448, 0.3098, 0.9437], ["N", 0.3563, 0.0826, 0.5184], ["Mg", 0.901, 0.9223, 0.8091], ["O", 0.5731, 0.6662, 0.874], ["O", 0.8034, 0.0425, 0.2889], ["Zn", 0.4549, 0.7475, 0.2759], ["Mg", 0.2823, 0.6806, 0.3952], ["N", 0.0021, 0.727, 0.1085], ["O", 0.3946, 0.6055, 0.3084], ["O", 0.5801, 0.0465, 0.3867], ["Mg", 0.115, 0.263, 0.6759], ["Zn", 0.4852, 0.7448, 0.6015], ["Zn", 0.3423, 0.9548, 0.6132], ["N", 0.3094, 0.8507, 0.3653], ["O", 0.7841, 0.852, 0.2057], ["O", 0.8174, 0.6287, 0.5697], ["O", 0.4546, 0.4952, 0.7217], ["Zn", 0.8544, 0.7751, 0.5767], ["Zn", 0.7603, 0.2689, 0.5783], ["O", 0.0369, 0.9321, 0.9161], ["O", 0.689, 0.2429, 0.3251], ["Mg", 0.3236, 0.2747, 0.2979], ["O", 0.9321, 0.1845, 0.9194], ["Mg", 0.0439, 0.8929, 0.1646], ["Mg", 0.9977, 0.1165, 0.5424], ["Mg", 0.8178, 0.3322, 0.3453], ["O", 0.2917, 0.5767, 0.521], ["Zn", 0.0814, 0.4943, 0.7271], ["O", 0.2228, 0.1508, 0.2866]]}, "structure_after_r2scan": {"lattice_angstrom": [[11.926, 0.124, -0.222], [0.124, 12.449, -0.125], [-0.222, -0.125, 12.508]], "sites_fractional": [["N", 0.3505, 0.3317, 0.9391], ["O", 0.2351, 0.379, 0.378], ["Zn", 0.3744, 0.3487, 0.7859], ["Mg", 0.8605, 0.4838, 0.6553], ["O", 0.5673, 0.8268, 0.3422], ["Zn", 0.1678, 0.0537, 0.7589], ["N", 0.997, 0.3774, 0.706], ["O", 0.1388, 0.7713, 0.5306], ["O", 0.3328, 0.3621, 0.1691], ["O", 0.7581, 0.0077, 0.7595], ["Zn", 0.6649, 0.7879, 0.463], ["O", 0.5217, 0.4408, 0.4973], ["O", 0.1888, 0.9387, 0.1131], ["Mg", 0.6628, 0.9347, 0.2848], ["Mg", 0.4367, 0.4892, 0.2018], ["Mg", 0.7258, 0.5592, 0.2397], ["Zn", 0.5189, 0.8977, 0.0845], ["O", 0.6951, 0.4744, 0.6996], ["Mg", 0.3379, 0.4268, 0.4945], ["N", 0.088, 0.4521, 0.1476], ["Mg", 0.1903, 0.8995, 0.9526], ["Zn", 0.8043, 0.1229, 0.8809], ["O", 0.817, 0.8048, 0.8941], ["Mg", 0.132, 0.6152, 0.5159], ["N", 0.808, 0.4014, 0.5042], ["Zn", 0.0698, 0.591, 0.0888], ["Zn", 0.9383, 0.1325, 0.2519], ["O", 0.0208, 0.8495, 0.3119], ["Mg", 0.0764, 0.905, 0.5951], ["N", 0.5768, 0.2473, 0.0879], ["Zn", 0.5817, 0.5513, 0.7777], ["Mg", 0.3371, 0.6909, 0.0514], ["O", 0.2123, 0.5899, 0.0056], ["N", 0.8031, 0.4166, 0.185], ["Zn", 0.2, 0.651, 0.8674], ["O", 0.5427, 0.0931, 0.8587], ["Mg", 0.7003, 0.3664, 0.8099], ["O", 0.3499, 0.3336, 0.619], ["O", 0.5994, 0.013, 0.1593], ["Mg", 0.7953, 0.9981, 0.1307], ["O", 0.2198, 0.9212, 0.6805], ["Mg", 0.736, 0.1133, 0.4119], ["Mg", 0.2681, 0.1817, 0.9198], ["O", 0.0405, 0.1295, 0.6964], ["Zn", 0.582, 0.3525, 0.3766], ["O", 0.9405, 0.88, 0.6679], ["Zn", 0.2303, 0.0746, 0.4226], ["Zn", 0.948, 0.791, 0.9805], ["O", 0.3869, 0.1033, 0.0478], ["Mg", 0.0003, 0.694, 0.2848], ["Mg", 0.3343, 0.5799, 0.6736], ["Zn", 0.8253, 0.7258, 0.1401], ["Zn", 0.8047, 0.9838, 0.6069], ["Mg", 0.5896, 0.0998, 0.0222], ["Mg", 0.6769, 0.5243, 0.5495], ["O", 0.5495, 0.3029, 0.7881], ["Mg", 0.4416, 0.7672, 0.8509], ["O", 0.5888, 0.6586, 0.5086], ["Zn", 0.2828, 0.8787, 0.219], ["Zn", 0.2218, 0.7634, 0.6752], ["Mg", 0.5769, 0.5685, 0.0022], ["O", 0.9602, 0.0338, 0.1337], ["Mg", 0.245, 0.0892, 0.1331], ["O", 0.0952, 0.2486, 0.5211], ["O", 0.4341, 0.5603, 0.0646], ["Zn", 0.8732, 0.8988, 0.3537], ["O", 0.4916, 0.8846, 0.5684], ["O", 0.0959, 0.0064, 0.4771], ["N", 0.1739, 0.6178, 0.7232], ["Zn", 0.776, 0.4916, 0.0502], ["Zn", 0.4145, 0.2577, 0.0814], ["Zn", 0.1545, 0.8689, 0.4025], ["Mg", 0.1834, 0.3338, 0.0878], ["Mg", 0.5697, 0.1511, 0.2514], ["O", 0.0186, 0.5157, 0.5293], ["N", 0.7907, 0.8762, 0.4856], ["Zn", 0.5002, 0.153, 0.4747], ["Mg", 0.94, 0.2378, 0.7727], ["O", 0.4686, 0.243, 0.3457], ["Zn", 0.6502, 0.9604, 0.864], ["O", 0.6589, 0.4401, 0.9415], ["Zn", 0.1571, 0.4844, 0.2866], ["Mg", 0.4182, 0.0096, 0.9094], ["Zn", 0.1162, 0.2646, 0.3668], ["Mg", 0.4665, 0.9357, 0.4219], ["O", 0.836, 0.1277, 0.5389], ["O", 0.3867, 0.7269, 0.7055], ["O", 0.2917, 0.7733, 0.9215], ["N", 0.9677, 0.2704, 0.3083], ["Zn", 0.3317, 0.1814, 0.6195], ["Mg", 0.6786, 0.7526, 0.9484], ["Mg", 0.9841, 0.3663, 0.5264], ["Zn", 0.9609, 0.3783, 0.1914], ["O", 0.5975, 0.2201, 0.5868], ["O", 0.2554, 0.0223, 0.8865], ["O", 0.2574, 0.1995, 0.7556], ["Zn", 0.8838, 0.5626, 0.4521], ["Mg", 0.5196, 0.3628, 0.6376], ["Zn", 0.5065, 0.5691, 0.4041], ["O", 0.8544, 0.6282, 0.3191], ["Mg", 0.6173, 0.1624, 0.7391], ["O", 0.7731, 0.2389, 0.755], ["Mg", 0.0262, 0.0886, 0.0039], ["N", 0.5375, 0.878, 0.9335], ["O", 0.5854, 0.4882, 0.2859], ["Zn", 0.3206, 0.472, 0.988], ["Zn", 0.692, 0.3199, 0.1513], ["O", 0.1336, 0.6244, 0.3503], ["O", 0.4072, 0.8043, 0.138], ["O", 0.159, 0.1867, 0.0396], ["N", 0.7115, 0.6356, 0.0802], ["O", 0.7396, 0.0435, 0.9885], ["Zn", 0.5409, 0.3174, 0.945], ["N", 0.3639, 0.0758, 0.5146], ["Mg", 0.8951, 0.9124, 0.8127], ["O", 0.5636, 0.6605, 0.8776], ["O", 0.8107, 0.0432, 0.2956], ["Zn", 0.4522, 0.749, 0.2769], ["Mg", 0.2811, 0.6818, 0.3933], ["N", 0.9956, 0.7281, 0.113], ["O", 0.3889, 0.6091, 0.3003], ["O", 0.5851, 0.0469, 0.3824], ["Mg", 0.131, 0.2668, 0.6749], ["Zn", 0.4885, 0.7387, 0.5964], ["Zn", 0.3527, 0.9509, 0.607], ["N", 0.3143, 0.8474, 0.3629], ["O", 0.7866, 0.8589, 0.2051], ["O", 0.8185, 0.6238, 0.5871], ["O", 0.4462, 0.4865, 0.7305], ["Zn", 0.8599, 0.7687, 0.585], ["Zn", 0.7581, 0.2686, 0.5809], ["O", 0.0253, 0.9226, 0.9258], ["O", 0.6924, 0.245, 0.3264], ["Mg", 0.3229, 0.2757, 0.2962], ["O", 0.9431, 0.1819, 0.9127], ["Mg", 0.0369, 0.8947, 0.1634], ["Mg", 0.0024, 0.1218, 0.54], ["Mg", 0.8181, 0.3397, 0.3463], ["O", 0.3006, 0.5804, 0.5185], ["Zn", 0.0821, 0.5, 0.7135], ["O", 0.2273, 0.1487, 0.2857]]}, "run_times": ["r²SCAN and HSE06 on the channel's crystal in our DFT code (8 atoms): 8 s on 16 vCPUs (Intel Xeon).", "melt, quench and vibrations of the glass with PET-MAD, 6 runs (141 atoms): 3,472 to 3,669 s each on 4 vCPUs (AMD EPYC).", "r²SCAN relaxation of the glass in our DFT code, 6 runs (141 atoms): 331 to 997 s each on 16 vCPUs (AMD EPYC, Intel Xeon).", "levels of the glass in our DFT code, once with HSE06 and twice with dielectric-dependent PBE0, 6 runs (141 atoms): 510 to 981 s each on 16 vCPUs (AMD EPYC, Intel Xeon).", "melt and quench of the insulator on the channel with PET-MAD, 10 runs (309 atoms): 770 to 2,402 s each on 16 vCPUs (AMD EPYC, Intel Xeon).", "r²SCAN relaxation of the stack in our DFT code, 10 runs (405 atoms): 262 to 805 s each on 16 vCPUs (AMD EPYC, Intel Xeon)."]}